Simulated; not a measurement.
{"formula": "Na2LiCrCl6", "space_group": "R3", "property": "electric field gradients and quadrupole couplings", "method": {"name": "r²SCAN+U (U = 1 eV on Cr)", "program": "dft", "known_error": "In our tests on 74 crystals, none a known magnet or with a U, 83 quadrupole couplings lay typically 10% from the measured ones, but small ones can be far off, and in four salts with nearly degenerate d orbitals Fe's Mössbauer splittings were mostly 1.6 to 3 times too large."}, "notes": ["The gradients are for atoms at rest. Vzz is the tensor's principal value of largest size. A coupling is the size of eQVzz/h, for the isotope's tabulated quadrupole moment Q (Stone, IAEA, INDC(NDS)-0833, 2021). A site's number counts its element's sites in the structure's order.", "The gradients are those of the magnetic state, whose order, uneven filling of the orbitals or slight distortion can give a site a gradient or an asymmetry that the structure's symmetry forbids. Where it makes a site's atoms differ, the largest is given. An NQR line leaves out the hyperfine field of that order, which would split it.", "The remaining notes are on the crystal's structure and ground state.", "In our tests on five chlorides and bromides, the gap in r²SCAN with a U was up to 1.5 eV too narrow.", "r²SCAN+U can choose the wrong magnetic order, or give one to a crystal that really has none."], "caution": "The crystal's structure or ground state is in some doubt; see the notes after the results.", "structure": {"cell": {"a": 6.636, "c": 17.102}, "sites": [["Na", "3a", 0, 0, 0], ["Na", "3a", 0, 0, 0.4896], ["Li", "3a", 0, 0, 0.2123], ["Cr", "3a", 0, 0, 0.6981], ["Cl", "9b", 0.0159, 0.4031, 0.4424], ["Cl", "9b", 0.0688, 0.7108, 0.2818]], "relaxed_in": "r²SCAN+U (U = 1 eV on Cr)", "starting_structure": "a calculated one from the Alexandria database"}, "values": {"sites": {"Na1": {"Vzz_1e21_V_per_m2": 0.44, "asymmetry": 0.0, "isotope": "23Na", "quadrupole_coupling_size_MHz": 1.11, "highest_NQR_line_MHz": 0.555}, "Na2": {"Vzz_1e21_V_per_m2": 0.4, "asymmetry": 0.0, "isotope": "23Na", "quadrupole_coupling_size_MHz": 0.999, "highest_NQR_line_MHz": 0.499}, "Li": {"Vzz_1e21_V_per_m2": 0.012, "asymmetry": 0.0, "isotope": "7Li", "quadrupole_coupling_size_MHz": 0.012, "highest_NQR_line_MHz": 0.006}, "Cr": {"Vzz_1e21_V_per_m2": -0.069, "asymmetry": 0.0, "isotope": "53Cr", "quadrupole_coupling_size_MHz": 0.25, "highest_NQR_line_MHz": 0.125}, "Cl1": {"Vzz_1e21_V_per_m2": 12.6, "asymmetry": 0.18, "Vzz_axis": "towards a neighbouring Cr", "isotope": "35Cl", "quadrupole_coupling_size_MHz": 24.9, "highest_NQR_line_MHz": 12.5}, "Cl2": {"Vzz_1e21_V_per_m2": 12.0, "asymmetry": 0.18, "Vzz_axis": "towards a neighbouring Cr", "isotope": "35Cl", "quadrupole_coupling_size_MHz": 23.6, "highest_NQR_line_MHz": 11.9}}}, "ground_state": {"method": "r²SCAN+U", "program": "dft", "energy_above_hull_meV_per_atom": 27, "magnetic_order": "ferromagnetic", "kind_of_order_is_decided_in_this_method": false}, "notes_on_the_results": {"notes": ["By Löwdin's projections, Cl1's p orbital along the axis of Vzz holds 1.73 electrons, and the two across it 1.94 each on average; Cl2's p orbital along the axis of Vzz holds 1.74 electrons, and the two across it 1.94 each on average. These counts move charge from anions to cations, so they compare only between sites with like neighbours, and to about 0.03 electron. In our tests such counts followed large changes of a gradient, but not always those of about 10%.", "The remaining notes are on the crystal's structure and ground state.", "The magnetic order is undecided, since the lowest states are too close to rank with confidence.", "The gap depends on the order: in r²SCAN+U and on the same k-points, another state, with opposed spins and no net moment, has a gap that is 0.09 eV wider."]}, "run_times": {"this_property": ["r²SCAN+U single point with electric field gradients (10 atoms, 6×6×6 k-mesh, spin-polarised): 9 s on 16 vCPUs (AMD EPYC).", "r²SCAN+U single point (10 atoms, 6×6×6 k-mesh, spin-polarised): 12 s on 16 vCPUs (AMD EPYC).", "Together these used 5.6 vCPU-minutes."]}}